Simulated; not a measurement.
{"formula": "C12H16Br4CuN2", "space_group": "P-1", "property": "relaxed structure and formation energy", "method": {"name": "r²SCAN+rVV10", "program": "dft", "known_error": "On molecular and organic crystals with hydrogen in our tests, none with a Hubbard U, it put 14 formation energies 0.1 eV per atom below their measured enthalpies, and made volumes 5% too small, on average. Its competing phases and elements may have used any of our builds. Put on one zero, their energies agreed within 0.13 meV per atom in nine of ten, but about one magnetic run in fifty ended in another state."}, "notes": ["The hull is built from a list of measured and predicted phases of these elements, in the same method. Most of those were relaxed by a learned potential and then loosely by DFT, which in a few left the potential's cell as it was.", "In our tests the cohesive energies of 22 transition metals missed by 0.4 eV per atom on average, and a compound carries its elements' errors in proportion.", "The formation energy leaves out zero-point energy, which matters with so much hydrogen, and in our tests those of compounds rich in N–H bonds lay 0.06 to 0.19 eV per atom below their measured enthalpies.", "The cohesive energy is relative to free atoms, and not to free molecules.", "An organic compound can lie far above the hull and still keep, since its bonds change only over high barriers.", "The groups are judged by their atoms' distances, and leave out bonds to metals.", "A label such as N1 counts that element's sites, in the structure's order.", "The formation energy is relative to N₂ molecules, H₂ molecules, fcc Cu, graphite and solid Br₂.", "Our list of phases has no other structure of this formula, so none was compared.", "r²SCAN binds monovalent Cu in halides too weakly against divalent Cu and the metal, by 0.3 to 0.5 eV for each Cu atom in our tests against measurement. So it makes the real CuCl, CuBr and CuI unstable, and halides with less Cu too stable.", "Without a U, the gap in r²SCAN+rVV10 of a compound with moments on an open d shell can be several times too narrow.", "r²SCAN+rVV10 can choose the wrong magnetic order, or give one to a crystal that really has none."], "caution": "Some of these results are doubtful; see the notes after them.", "values": {"formation_energy_eV_per_atom": -0.176, "energy_above_hull_meV_per_atom": 140, "cohesive_energy_eV_per_atom": 4.45, "band_gap_eV": 0.86, "gap_is_direct": false, "least_direct_gap_eV": 0.87, "density_g_per_cm3": 2.22, "volume_Å3_per_atom": 12.2, "magnetic_order": "antiferromagnetic", "kind_of_order_is_decided_in_this_method": false, "net_moment_μB_per_formula_unit": 0.0, "covalent_groups_of_non_metals_per_formula_unit": {"C6H8N": 2}, "dimensions_of_bonding": 0, "is_polar": false, "nearest_neighbours_Å": {"N–H": 1.02, "H–C": 1.08, "C–C": 1.37, "Cu–Br": 2.35}, "neighbours": {"N1 and N2": "1 H at 1.02 to 1.03 Å and 2 C at 1.34 Å (C–N–C 123°)", "H1, H3, H5, H6, H7, H8, H9, H10, H11, H12, H13, H14, H15 and H16": "1 C at 1.08 to 1.09 Å", "H2": "1 N at 1.03 Å, facing 1 Br at 2.55 Å (N–H···Br 139°)", "H4": "1 N at 1.02 Å, facing 1 Br at 2.49 Å (N–H···Br 147°)", "Cu": "4 Br at 2.35 to 2.43 Å [CuBr₄, with angles of 97 to 137°]", "C1, C4, C6 and C9": "1 H at 1.08 Å, 1 N at 1.34 Å and 1 C at 1.37 to 1.38 Å (N–C–C 120°)", "C2, C7, C11 and C12": "1 H at 1.08 Å and 2 C at 1.37 to 1.40 Å (C–C–C 120°)", "C3 and C8": "3 H at 1.09 Å and 1 C at 1.49 Å", "C5 and C10": "3 C at 1.40 to 1.49 Å", "Br1, Br2, Br3 and Br4": "1 Cu at 2.35 to 2.43 Å"}, "lowest_mixture_of_other_formulas": [{"formula": "NH4Br", "space_group": "P-43m", "share_of_atoms": 0.343, "formation_energy_eV_per_atom": -0.6, "structure_is_from": "the Materials Project"}, {"formula": "CH4", "space_group": "I-43m", "share_of_atoms": 0.286, "formation_energy_eV_per_atom": -0.258, "structure_is_from": "the Materials Project"}, {"formula": "C", "share_of_atoms": 0.286}, {"formula": "CuBr2", "space_group": "C2/m", "share_of_atoms": 0.086, "formation_energy_eV_per_atom": -0.422, "structure_is_from": "the Materials Project"}], "energy_above_that_mixture_meV_per_atom": 140}, "structure": {"cell": {"a": 8.043, "b": 9.334, "c": 12.69, "alpha": 98.11, "beta": 92.02, "gamma": 114.48}, "sites": [["N", "2i", 0.1723, 0.278, 0.3992], ["N", "2i", 0.2549, 0.7058, 0.1166], ["H", "2i", 0.0448, 0.0718, 0.2875], ["H", "2i", 0.1322, 0.3406, 0.3516], ["H", "2i", 0.1791, 0.976, 0.0047], ["H", "2i", 0.1328, 0.6627, 0.1495], ["H", "2i", 0.1386, 0.9109, 0.399], ["H", "2i", 0.154, 0.152, -0.0089], ["H", "2i", 0.1866, 0.4892, 0.018], ["H", "2i", 0.3017, 0.0412, 0.6752], ["H", "2i", 0.2704, 0.1476, 0.1093], ["H", "2i", 0.2907, 0.8973, 0.5637], ["H", "2i", 0.3024, 0.4812, 0.5131], ["H", "2i", 0.3717, 0.9524, 0.8651], ["H", "2i", 0.415, 0.3412, 0.6319], ["H", "2i", 0.3289, 0.9253, 0.2123], ["H", "2i", 0.4954, 0.0743, 0.6061], ["H", "2i", 0.4759, 0.5937, 0.9297], ["Cu", "2i", 0.1214, 0.5173, 0.7326], ["C", "2i", 0.1259, 0.1227, 0.3644], ["C", "2i", 0.1802, 0.0373, 0.4267], ["C", "2i", 0.2467, 0.1059, 0.0229], ["C", "2i", 0.2739, 0.3562, 0.4925], ["C", "2i", 0.2863, 0.1134, 0.5249], ["C", "2i", 0.2899, 0.6108, 0.0396], ["C", "2i", 0.3339, 0.2764, 0.5565], ["C", "2i", 0.3452, 0.0245, 0.5954], ["C", "2i", 0.3716, 0.8591, 0.1506], ["C", "2i", 0.422, 0.1707, 0.9737], ["C", "2i", 0.4651, 0.0764, 0.8933], ["C", "2i", 0.4512, 0.6705, 0.9933], ["Br", "2i", 0.0261, 0.7021, 0.8352], ["Br", "2i", 0.1426, 0.2945, 0.8012], ["Br", "2i", 0.1555, 0.6291, 0.3821], ["Br", "2i", 0.4271, 0.6879, 0.7155]], "relaxed_in": "r²SCAN+rVV10", "before_relaxation": {"source": "a measured one from the Crystallography Open Database", "space_group": "P-1", "cell": {"a": 8.483, "b": 9.399, "c": 13.227, "alpha": 96.29, "beta": 91.29, "gamma": 116.41}, "sites": [["N", "2i", 0.1756, 0.2818, 0.3954], ["N", "2i", 0.2696, 0.7058, 0.1198], ["H", "2i", 0.072, 0.074, 0.293], ["H", "2i", 0.132, 0.34, 0.349], ["H", "2i", 0.16, 0.998, 0.005], ["H", "2i", 0.171, 0.676, 0.165], ["H", "2i", 0.171, 0.927, 0.398], ["H", "2i", 0.193, 0.183, 0.023], ["H", "2i", 0.201, 0.503, 0.03], ["H", "2i", 0.268, 0.021, 0.655], ["H", "2i", 0.278, 0.114, 0.106], ["H", "2i", 0.297, 0.904, 0.569], ["H", "2i", 0.3, 0.475, 0.511], ["H", "2i", 0.347, 0.974, 0.869], ["H", "2i", 0.38, 0.325, 0.621], ["H", "2i", 0.399, 0.924, 0.214], ["H", "2i", 0.457, 0.077, 0.605], ["H", "2i", 0.469, 0.605, 0.924], ["Cu", "2i", 0.1114, 0.5153, 0.7345], ["C", "2i", 0.1385, 0.1309, 0.3637], ["C", "2i", 0.1901, 0.0412, 0.4212], ["C", "2i", 0.2494, 0.1081, 0.0282], ["C", "2i", 0.2663, 0.3551, 0.4863], ["C", "2i", 0.2755, 0.115, 0.5208], ["C", "2i", 0.3015, 0.6178, 0.0424], ["C", "2i", 0.3147, 0.2745, 0.5493], ["C", "2i", 0.3249, 0.0226, 0.5908], ["C", "2i", 0.3948, 0.8446, 0.1494], ["C", "2i", 0.423, 0.1729, 0.9769], ["C", "2i", 0.4439, 0.0875, 0.8981], ["C", "2i", 0.4534, 0.675, 0.9857], ["Br", "2i", 0.0251, 0.7024, 0.8286], ["Br", "2i", 0.1211, 0.2916, 0.8042], ["Br", "2i", 0.1568, 0.6299, 0.3731], ["Br", "2i", 0.4068, 0.6824, 0.7104]]}}, "measured": ["Measured at 295 K: a = 8.483 Å, b = 9.399 Å, c = 13.227 Å, α = 96.29°, β = 91.29° and γ = 116.41° (Luque et al., New Journal of Chemistry, 2001; COD 7051174). The relaxed volume is 8.8% smaller. In the measured cell, the relaxed fractional coordinates put every atom but H within 0.29 Å of its measured place, and every H within 0.60 Å. A measured place of H is often rough, above all where it was found with X-rays, which hardly see H and put it too near the atom that it is bonded to. One C atom's nearest N in the measured crystal lies at 1.27 Å, and in the relaxed one those two lie 1.34 Å apart. Either the calculation or the measurement may be at fault, since published coordinates are often much less sure than the cell."], "notes_on_the_results": {"notes": ["DFT reaches this structure both by itself and after a learned potential has taken the relaxation's first steps. No distortion of lower symmetry was looked for, except any that an order of spins or orbitals brings, so the crystal may be unstable against one.", "The lowest orders that were compared lie within 1 meV per magnetic atom of each other, so in this method the crystal would order only below about 10 K, if at all, unless other pairs of spins couple more strongly.", "Its volume ends 9% smaller than in the measured structure from which it began. The calculation leaves out thermal and zero-point expansion.", "The strongest bonds, judged by their lengths, form separate C₆H₈N and CuBr₄ groups, and the shortest contact between those is H–H at 2.45 Å. That joins two of one kind of part, and not parts of different kinds. Between atoms other than H it is C–C at 3.37 Å.", "The magnetic order is undecided, since the lowest states are too close to rank with confidence.", "The band gap is indirect, from Γ to the zone-boundary point k = (0.5, 0, 0). The least direct gap lies at the zone-boundary point k = (0, 0, 0.5). Here k is in the reciprocal axes of the conventional cell."]}, "run_times": {"relaxation_and_ground_state": ["The learned potential PET-MAD, first guess at the structure, which DFT may not use (70 atoms): 97 s on 4 vCPUs (AMD EPYC).", "r²SCAN+rVV10 single point, 27 runs: from 12 s (70 atoms, 18 k-points, spin-polarised, light settings) to 2.0 min (70 atoms, 64 k-points, spin-polarised) on 16 vCPUs, summing to 17 min.", "r²SCAN+rVV10 relaxation, 5 runs (70 atoms, spin-polarised): from 46 s (18 k-points, 11 steps) to 4.4 min (60 k-points, 2 steps) on 16 vCPUs, summing to 11 min.", "r²SCAN+rVV10 single point with band energies, 2 runs (70 atoms, 60 k-points, spin-polarised): 5.4 min (bands at 22 k-points) and 6.9 min (bands at 103 k-points) on 16 vCPUs (Intel Xeon).", "Together these used 11 vCPU-hours."]}}